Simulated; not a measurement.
{"material": "RhGe on ZnO(10-10)", "family": "contacts to zinc oxide and gallium oxide", "design": {"semiconductor": "ZnO", "face": "(10-10)", "contact": "RhGe"}, "name": "RhGe on ZnO(10-10)", "semiconductor": "ZnO", "semiconductor_face": "(10-10)", "contact": "RhGe", "contact_structure": "MnP type", "contact_space_group": "Pnma", "spin": "none, so any magnetic order is left out", "terminating_element": null, "segregated_element": null, "method": "Periodic cells of alternating semiconductor and contact, each with two interfaces and its own orientation of the contact, which takes the strain. The learned potential PET-MAD chose each cell's endings and arrangement. Our DFT code then relaxed all but the semiconductor's middle in r²SCAN (PAW, 480 eV). A barrier joins r²SCAN's Fermi level to the bulk's HSE06 band edges through the electrostatic potential in that middle, with spin–orbit coupling in the valence edge. It and the interface energy are means of the cell's two interfaces. The interface energy is against the bulk semiconductor and the strained contact, whose strain energy is the learned potential's, at the chemical potentials given, which are in the middle of any range that is left free, and against the pure element for any added atoms. That with no reservoir has each cell at the potentials that favour it least, of those that the two crystals allow. A relaxation has settled once its forces are under 0.12 eV/Å and the next step promises under 0.03 eV, or once they are under 0.35 eV/Å and two steps have gained under 0.03 eV.", "check_against_measurements": {"summary": "This method failed its comparison with measurements on such contacts. Against published electron barriers of 28 contacts on ZnO and β-Ga₂O₃, it was 0.57 eV off (root mean square), and 0.28 eV too low on average. The difference between two contacts was 0.75 eV off, which is worse than the 0.25 eV of predicting none, as it makes barriers vary with the metal far more than measured ones do. Compounds and interface energies are unchecked. That comparison came before the search was made to favour stoichiometric faces, and a rerun of most of its cases was still worse than predicting none. The calculated gaps of ZnO and β-Ga₂O₃ are only 2.50 and 4.19 eV, against a measured 3.35 (as quoted in Allen's thesis, University of Canterbury, 2008) and 4.88 (as quoted by Mock et al., Physical Review B 96, 245205, 2017), so hole barriers are probably too low. So these values are this method's, and aren't known to be a real contact's.", "properties": {}}, "notes": ["every interface is clean and at 0 K; the search lets the outer 3 to 4 Å of each crystal mix, which for a reactive metal can take up most or all of the contact, as that may be only 11 Å thick", "the search is short and can miss the lowest arrangement, and the barriers have no image lowering or band bending", "the k-mesh is shifted to leave out the zone's centre, so states at a band's very edge aren't sampled; a negative barrier means that the Fermi level lies in the band, and its size is rough", "VASP supplied the band edges' small steps from the k-mesh to the true extrema, and the spin–orbit shift", "in choosing the cells, any more or less O than a stoichiometric face has was priced at whichever end of the semiconductor's range of chemical potentials favours it least"], "caution": "Some of these results are doubtful; see the notes after them.", "electron_barrier_eV": -0.01, "hole_barrier_eV": 2.51, "hse06_band_gap_eV": 2.5, "interface_energy_J_per_m2": 1.57, "interface_energy_with_no_reservoir_J_per_m2": 1.71, "values_are": "means over the cells", "cells_without_a_result": 0, "barrier_standard_error_eV": 0.19, "barrier_standard_error_is": "from the 0.27 eV by which such a contact's cells usually scatter", "chemical_potentials_against_the_elements_eV": {"Zn": -1.64, "O": -1.64, "Rh": -0.56, "Ge": -0.56}, "cells": [{"contact_face": "(100)", "contact_strains_percent": [4.9, 0.8], "area_angstrom2": 67.7, "formula": "Ge34O64Rh30Zn64", "electron_barrier_eV": -0.04, "hole_barrier_eV": 2.54, "interface_energy_J_per_m2": 1.64, "k_mesh": [4, 4, 1], "largest_force_eV_per_angstrom": 0.116, "relaxation_settled": true, "thickest_mixed_layer_angstrom": 0.0, "contact_atoms": 64, "contact_atoms_over_3.6_angstrom_from_the_semiconductors": 42, "structure_from_the_learned_potential": {"lattice_angstrom": [[6.478, 0.0, 0.0], [0.0, 10.451, 0.0], [2.074, -4.34, 37.521]], "species": ["Ge", "Ge", "Ge", "Rh", "Rh", "Rh", "Rh", "Rh", "Rh", "Ge", "Ge", "Ge", "Ge", "Ge", "Zn", "Zn", "O", "O", "Zn", "Zn", "O", "O", "O", "O", "O", "Zn", "O", "Zn", "Zn", "Zn", "Zn", "Zn", "O", "O", "O", "Zn", "O", "Zn", "O", "O", "O", "O", "Zn", "Zn", "Zn", "Zn", "Zn", "O", "Zn", "O", "Zn", "O", "Zn", "O", "Zn", "O", "Zn", "O", "Zn", "O", "Zn", "O", "Zn", "O", "Zn", "O", "Zn", "O", "Zn", "O", "Zn", "O", "Zn", "O", "Zn", "O", "Zn", "O", "Zn", "O", "Zn", "O", "Zn", "O", "Zn", "O", "Zn", "O", "Zn", "O", "Zn", "O", "Zn", "O", "Zn", "O", "Zn", "O", "Zn", "O", "Zn", "O", "Zn", "O", "Zn", "O", "Zn", "O", "Zn", "O", "Zn", "Zn", "Zn", "Zn", "O", "O", "O", "O", "Zn", "O", "Zn", "O", "O", "O", "Zn", "Zn", "Zn", "Zn", "Zn", "O", "Zn", "O", "O", "O", "O", "O", "Zn", "Zn", "O", "O", "Zn", "Zn", "Ge", "Ge", "Ge", "Ge", "Ge", "Rh", "Rh", "Rh", "Rh", "Rh", "Rh", "Ge", "Ge", "Ge", "Ge", "Ge", "Ge", "Rh", "Rh", "Rh", "Rh", "Rh", "Rh", "Ge", "Ge", "Ge", "Ge", "Ge", "Ge", "Rh", "Rh", "Rh", "Rh", "Rh", "Rh", "Ge", "Ge", "Ge", "Ge", "Ge", "Ge", "Rh", "Rh", "Rh", "Rh", "Rh", "Rh", "Ge", "Ge", "Ge"], "cartesian_positions_angstrom": [[5.978, 2.133, -14.393], [6.012, 8.944, -14.296], [5.732, 5.528, -14.309], [3.549, 2.14, -13.318], [3.586, 8.976, -13.271], [0.814, 3.956, -13.25], [0.813, 7.012, -13.151], [0.973, 0.374, -13.032], [3.574, 5.527, -12.948], [5.013, 0.368, -12.514], [5.033, 3.664, -12.222], [5.01, 7.392, -12.126], [1.66, 8.751, -11.91], [1.735, 2.37, -11.818], [1.563, 5.364, -10.903], [4.704, 5.397, -10.341], [4.928, 3.333, -10.302], [4.914, 8.226, -10.266], [1.527, 0.243, -10.226], [4.82, 10.257, -10.157], [1.683, 3.042, -10.125], [1.632, 8.634, -10.056], [0.004, 5.764, -9.521], [3.044, 5.818, -9.417], [3.242, 0.596, -9.315], [3.402, 2.577, -9.276], [6.368, 0.628, -9.25], [3.234, 7.752, -9.266], [6.432, 2.618, -9.258], [0.06, 7.696, -9.251], [0.006, 5.222, -7.579], [3.192, 5.208, -7.527], [3.272, 3.228, -7.461], [3.254, 8.451, -7.457], [0.004, 8.435, -7.455], [3.227, 10.43, -7.414], [0.004, 3.246, -7.44], [6.466, 10.416, -7.386], [4.847, 5.824, -6.616], [1.591, 5.84, -6.573], [1.613, 0.631, -6.528], [4.843, 0.627, -6.515], [1.637, 2.614, -6.528], [1.631, 7.814, -6.508], [4.864, 7.796, -6.513], [4.875, 2.61, -6.486], [4.856, -0.004, -4.638], [4.86, 8.468, -4.679], [4.859, 5.247, -4.694], [4.859, 3.265, -4.657], [1.62, 0.007, -4.644], [1.621, 8.478, -4.675], [1.616, 5.232, -4.673], [1.622, 3.25, -4.678], [3.239, 7.846, -3.74], [3.239, 5.866, -3.74], [3.239, 2.62, -3.74], [3.239, 0.64, -3.74], [6.478, 7.846, -3.74], [6.478, 5.866, -3.74], [6.478, 2.62, -3.74], [6.478, 0.64, -3.74], [6.478, 0.008, -1.87], [6.478, 8.479, -1.87], [6.478, 5.233, -1.87], [6.478, 3.253, -1.87], [3.239, 0.008, -1.87], [3.239, 8.479, -1.87], [3.239, 5.233, -1.87], [3.239, 3.253, -1.87], [4.858, 7.846, -0.935], [4.858, 5.866, -0.935], [4.858, 2.62, -0.935], [4.858, 0.64, -0.935], [1.619, 7.846, -0.935], [1.619, 5.866, -0.935], [1.619, 2.62, -0.935], [1.619, 0.64, -0.935], [1.619, 0.008, 0.935], [1.619, 8.479, 0.935], [1.619, 5.233, 0.935], [1.619, 3.253, 0.935], [4.858, 0.008, 0.935], [4.858, 8.479, 0.935], [4.858, 5.233, 0.935], [4.858, 3.253, 0.935], [6.478, 7.846, 1.87], [6.478, 5.866, 1.87], [6.478, 2.62, 1.87], [6.478, 0.64, 1.87], [3.239, 7.846, 1.87], [3.239, 5.866, 1.87], [3.239, 2.62, 1.87], [3.239, 0.64, 1.87], [3.239, 0.008, 3.74], [3.239, 8.479, 3.74], [3.239, 5.233, 3.74], [3.239, 3.253, 3.74], [6.478, 0.008, 3.74], [6.478, 8.479, 3.74], [6.478, 5.233, 3.74], [6.478, 3.253, 3.74], [1.621, 7.836, 4.639], [1.618, 5.857, 4.678], [1.619, 2.637, 4.696], [1.618, 0.655, 4.656], [4.858, 7.848, 4.645], [4.857, 5.868, 4.674], [4.862, 2.622, 4.674], [4.855, 0.64, 4.677], [1.602, 10.456, 6.487], [1.612, 5.19, 6.512], [4.846, 5.209, 6.508], [4.84, 10.46, 6.528], [1.633, 8.473, 6.514], [4.864, 8.476, 6.527], [4.886, 3.235, 6.573], [1.631, 3.218, 6.617], [0.011, 7.813, 7.387], [6.473, 0.643, 7.438], [3.25, 7.828, 7.414], [6.472, 5.831, 7.454], [3.222, 5.847, 7.454], [3.205, 0.625, 7.46], [3.286, 2.605, 7.528], [6.471, 2.619, 7.58], [6.414, 5.098, 9.254], [0.048, 10.468, 9.257], [3.241, 5.149, 9.263], [0.11, 8.477, 9.249], [3.074, 10.431, 9.277], [3.233, 8.451, 9.311], [3.434, 3.215, 9.421], [6.469, 3.166, 9.519], [4.841, 6.037, 10.052], [4.797, 0.443, 10.121], [1.659, 7.656, 10.152], [4.947, 8.1, 10.22], [1.564, 5.627, 10.264], [1.548, 0.733, 10.3], [1.769, 2.797, 10.337], [4.911, 2.758, 10.896], [4.741, 10.226, 11.817], [4.808, 6.154, 11.904], [1.468, 4.791, 12.126], [1.434, 1.068, 12.225], [1.449, 8.222, 12.509], [2.904, 2.923, 12.956], [5.494, 8.224, 13.03], [5.664, 4.421, 13.149], [5.652, 1.362, 13.253], [2.884, 6.382, 13.271], [2.917, 9.983, 13.302], [0.742, 2.933, 14.307], [0.476, 6.341, 14.294], [0.484, 9.98, 14.4], [3.768, 8.16, 14.952], [3.822, 1.277, 14.942], [3.856, 4.621, 14.869], [6.136, 8.117, 15.902], [6.204, 1.299, 16.034], [6.19, 4.63, 15.978], [2.364, 9.95, 16.025], [2.417, 2.992, 15.997], [2.357, 6.344, 16.011], [4.768, 9.924, 17.048], [4.746, 2.969, 17.118], [4.711, 6.377, 17.061], [1.496, 8.134, 17.63], [1.537, 1.213, 17.712], [1.476, 4.702, 17.716], [5.612, 8.128, 18.703], [5.615, 1.21, 18.766], [5.608, 4.715, 18.769], [2.942, 9.869, 18.743], [2.936, 2.986, 18.772], [2.931, 6.421, 18.808], [0.561, 9.899, 19.778], [0.566, 2.946, 19.829], [0.58, 6.426, 19.896], [3.806, 8.189, 20.448], [3.79, 1.202, 20.39], [3.823, 4.655, 20.491], [6.185, 8.222, 21.468], [6.126, 1.217, 21.53], [6.199, 4.621, 21.527], [2.343, 9.99, 21.485], [2.361, 2.879, 21.544], [2.415, 6.408, 21.619], [4.707, 9.98, 22.572], [4.703, 2.873, 22.643], [4.782, 6.426, 22.569]]}, "structure_relaxed_in_r2scan": {"lattice_angstrom": [[6.478, 0.0, 0.0], [0.0, 10.451, 0.0], [2.005, -4.382, 37.504]], "species": ["Ge", "Ge", "Ge", "Rh", "Rh", "Rh", "Rh", "Rh", "Rh", "Ge", "Ge", "Ge", "Ge", "Ge", "Zn", "Zn", "O", "O", "Zn", "Zn", "O", "O", "O", "O", "O", "Zn", "O", "Zn", "Zn", "Zn", "Zn", "Zn", "O", "O", "O", "Zn", "O", "Zn", "O", "O", "O", "O", "Zn", "Zn", "Zn", "Zn", "Zn", "O", "Zn", "O", "Zn", "O", "Zn", "O", "Zn", "O", "Zn", "O", "Zn", "O", "Zn", "O", "Zn", "O", "Zn", "O", "Zn", "O", "Zn", "O", "Zn", "O", "Zn", "O", "Zn", "O", "Zn", "O", "Zn", "O", "Zn", "O", "Zn", "O", "Zn", "O", "Zn", "O", "Zn", "O", "Zn", "O", "Zn", "O", "Zn", "O", "Zn", "O", "Zn", "O", "Zn", "O", "Zn", "O", "Zn", "O", "Zn", "O", "Zn", "O", "Zn", "Zn", "Zn", "Zn", "O", "O", "O", "O", "Zn", "O", "Zn", "O", "O", "O", "Zn", "Zn", "Zn", "Zn", "Zn", "O", "Zn", "O", "O", "O", "O", "O", "Zn", "Zn", "O", "O", "Zn", "Zn", "Ge", "Ge", "Ge", "Ge", "Ge", "Rh", "Rh", "Rh", "Rh", "Rh", "Rh", "Ge", "Ge", "Ge", "Ge", "Ge", "Ge", "Rh", "Rh", "Rh", "Rh", "Rh", "Rh", "Ge", "Ge", "Ge", "Ge", "Ge", "Ge", "Rh", "Rh", "Rh", "Rh", "Rh", "Rh", "Ge", "Ge", "Ge", "Ge", "Ge", "Ge", "Rh", "Rh", "Rh", "Rh", "Rh", "Rh", "Ge", "Ge", "Ge"], "cartesian_positions_angstrom": [[6.032, 2.205, -14.418], [6.065, 8.96, -14.277], [5.782, 5.563, -14.299], [3.601, 2.18, -13.32], [3.653, 9.11, -13.2], [0.833, 3.975, -13.231], [0.84, 7.061, -13.129], [1.047, 0.456, -12.999], [3.649, 5.541, -12.94], [5.113, 0.458, -12.563], [5.084, 3.675, -12.179], [5.029, 7.426, -12.123], [1.67, 8.807, -11.896], [1.793, 2.442, -11.792], [1.523, 5.483, -10.984], [4.652, 5.44, -10.373], [4.924, 3.379, -10.251], [4.899, 8.231, -10.223], [1.497, 0.294, -10.232], [4.764, 10.204, -10.187], [1.695, 2.925, -10.051], [1.616, 8.68, -10.034], [-0.034, 5.783, -9.518], [2.998, 5.836, -9.407], [3.238, 0.588, -9.323], [3.435, 2.57, -9.258], [6.298, 0.62, -9.28], [3.204, 7.767, -9.27], [6.416, 2.624, -9.259], [0.065, 7.712, -9.26], [-0.005, 5.223, -7.607], [3.175, 5.209, -7.546], [3.273, 3.232, -7.438], [3.243, 8.452, -7.439], [-0.002, 8.438, -7.442], [3.22, 10.427, -7.434], [-0.002, 3.248, -7.428], [6.446, 10.415, -7.426], [4.835, 5.82, -6.616], [1.575, 5.836, -6.567], [1.597, 0.628, -6.545], [4.833, 0.627, -6.513], [1.632, 2.614, -6.536], [1.62, 7.809, -6.509], [4.857, 7.791, -6.521], [4.875, 2.61, -6.482], [4.856, -0.009, -4.65], [4.859, 8.464, -4.673], [4.859, 5.248, -4.707], [4.86, 3.268, -4.644], [1.619, 0.009, -4.664], [1.62, 8.481, -4.666], [1.615, 5.228, -4.683], [1.622, 3.246, -4.672], [3.239, 7.846, -3.74], [3.239, 5.866, -3.74], [3.239, 2.62, -3.74], [3.239, 0.64, -3.74], [6.478, 7.846, -3.74], [6.478, 5.866, -3.74], [6.478, 2.62, -3.74], [6.478, 0.64, -3.74], [6.478, 0.008, -1.87], [6.478, 8.479, -1.87], [6.478, 5.233, -1.87], [6.478, 3.253, -1.87], [3.239, 0.008, -1.87], [3.239, 8.479, -1.87], [3.239, 5.233, -1.87], [3.239, 3.253, -1.87], [4.858, 7.846, -0.935], [4.858, 5.866, -0.935], [4.858, 2.62, -0.935], [4.858, 0.64, -0.935], [1.619, 7.846, -0.935], [1.619, 5.866, -0.935], [1.619, 2.62, -0.935], [1.619, 0.64, -0.935], [1.619, 0.008, 0.935], [1.619, 8.479, 0.935], [1.619, 5.233, 0.935], [1.619, 3.253, 0.935], [4.858, 0.008, 0.935], [4.858, 8.479, 0.935], [4.858, 5.233, 0.935], [4.858, 3.253, 0.935], [6.478, 7.846, 1.87], [6.478, 5.866, 1.87], [6.478, 2.62, 1.87], [6.478, 0.64, 1.87], [3.239, 7.846, 1.87], [3.239, 5.866, 1.87], [3.239, 2.62, 1.87], [3.239, 0.64, 1.87], [3.239, 0.008, 3.74], [3.239, 8.479, 3.74], [3.239, 5.233, 3.74], [3.239, 3.253, 3.74], [6.478, 0.008, 3.74], [6.478, 8.479, 3.74], [6.478, 5.233, 3.74], [6.478, 3.253, 3.74], [1.621, 7.83, 4.65], [1.619, 5.852, 4.673], [1.618, 2.636, 4.707], [1.618, 0.655, 4.644], [4.858, 7.848, 4.663], [4.857, 5.868, 4.666], [4.862, 2.616, 4.683], [4.856, 0.634, 4.672], [1.603, 10.45, 6.481], [1.621, 5.18, 6.522], [4.857, 5.198, 6.51], [4.845, 10.454, 6.536], [1.644, 8.467, 6.513], [4.879, 8.468, 6.544], [4.902, 3.225, 6.567], [1.642, 3.209, 6.615], [0.03, 7.804, 7.424], [6.479, 0.637, 7.427], [3.257, 7.816, 7.434], [6.479, 5.826, 7.444], [3.235, 5.841, 7.441], [3.204, 0.62, 7.437], [3.301, 2.598, 7.546], [6.483, 2.612, 7.606], [6.415, 5.098, 9.262], [0.061, 10.466, 9.258], [3.275, 5.154, 9.271], [0.174, 8.462, 9.278], [3.046, 10.412, 9.258], [3.239, 8.43, 9.324], [3.478, 3.223, 9.407], [6.514, 3.168, 9.518], [4.864, 6.065, 10.038], [4.783, 0.329, 10.052], [1.708, 7.594, 10.177], [4.978, 8.128, 10.236], [1.581, 5.623, 10.224], [1.555, 0.763, 10.253], [1.827, 2.819, 10.376], [4.958, 2.862, 10.982], [4.687, 10.278, 11.787], [4.818, 6.185, 11.901], [1.467, 4.801, 12.117], [1.398, 1.039, 12.185], [1.374, 8.287, 12.565], [2.84, 2.905, 12.946], [5.442, 8.289, 12.992], [5.65, 4.427, 13.12], [5.658, 1.335, 13.243], [2.835, 6.485, 13.21], [2.889, 9.999, 13.313], [0.71, 2.937, 14.295], [0.442, 6.318, 14.262], [0.438, 10.014, 14.453], [3.754, 8.177, 14.956], [3.789, 1.291, 14.941], [3.811, 4.658, 14.815], [6.135, 8.086, 15.88], [6.189, 1.368, 16.026], [6.158, 4.641, 15.957], [2.342, 9.937, 16.04], [2.387, 3.04, 16.008], [2.326, 6.364, 15.99], [4.759, 9.94, 17.013], [4.682, 3.004, 17.076], [4.659, 6.38, 17.026], [1.466, 8.139, 17.64], [1.522, 1.239, 17.72], [1.427, 4.72, 17.713], [5.583, 8.112, 18.679], [5.592, 1.247, 18.736], [5.571, 4.736, 18.759], [2.939, 9.876, 18.748], [2.927, 3.024, 18.793], [2.909, 6.423, 18.81], [0.537, 9.914, 19.746], [0.562, 2.97, 19.82], [0.573, 6.429, 19.878], [3.786, 8.2, 20.467], [3.805, 1.222, 20.411], [3.819, 4.658, 20.531], [6.165, 8.216, 21.44], [6.104, 1.24, 21.505], [6.175, 4.648, 21.54], [2.312, 10.033, 21.478], [2.339, 2.866, 21.555], [2.368, 6.399, 21.621], [4.686, 9.987, 22.567], [4.702, 2.899, 22.677], [4.748, 6.446, 22.554]]}}, {"contact_face": "(010)", "contact_strains_percent": [-0.3, -6.6], "area_angstrom2": 67.7, "formula": "Ge36O64Rh36Zn64", "electron_barrier_eV": 0.01, "hole_barrier_eV": 2.49, "interface_energy_J_per_m2": 1.51, "k_mesh": [4, 2, 1], "largest_force_eV_per_angstrom": 0.072, "relaxation_settled": true, "thickest_mixed_layer_angstrom": 0.0, "contact_atoms": 72, "contact_atoms_over_3.6_angstrom_from_the_semiconductors": 56, "structure_from_the_learned_potential": {"lattice_angstrom": [[3.239, 5.226, 0.0], [-9.716, 5.226, 0.0], [-1.616, 0.006, 38.876]], "species": ["Ge", "Ge", "Ge", "Rh", "Rh", "Ge", "Rh", "Rh", "Rh", "Ge", "Rh", "Ge", "Rh", "Ge", "Ge", "Rh", "Zn", "O", "O", "Zn", "O", "Zn", "Zn", "O", "Zn", "Zn", "O", "O", "O", "Zn", "Zn", "O", "O", "O", "Zn", "O", "Zn", "Zn", "O", "Zn", "O", "O", "O", "O", "Zn", "Zn", "Zn", "Zn", "Zn", "O", "Zn", "O", "Zn", "O", "Zn", "O", "Zn", "O", "Zn", "O", "Zn", "O", "Zn", "O", "Zn", "O", "Zn", "O", "Zn", "O", "Zn", "O", "Zn", "O", "Zn", "O", "Zn", "O", "Zn", "O", "Zn", "O", "Zn", "O", "Zn", "O", "Zn", "O", "Zn", "O", "Zn", "O", "Zn", "O", "Zn", "O", "Zn", "O", "Zn", "O", "Zn", "O", "Zn", "O", "Zn", "O", "Zn", "O", "Zn", "O", "Zn", "O", "Zn", "Zn", "Zn", "Zn", "O", "O", "O", "O", "Zn", "O", "Zn", "Zn", "Zn", "O", "O", "O", "O", "Zn", "O", "Zn", "O", "O", "Zn", "Zn", "O", "Zn", "Zn", "O", "Zn", "O", "Zn", "O", "Rh", "Ge", "Ge", "Rh", "Ge", "Rh", "Ge", "Rh", "Rh", "Rh", "Ge", "Rh", "Rh", "Ge", "Ge", "Ge", "Rh", "Rh", "Rh", "Rh", "Ge", "Ge", "Ge", "Ge", "Rh", "Rh", "Ge", "Ge", "Rh", "Rh", "Ge", "Ge", "Rh", "Rh", "Rh", "Rh", "Ge", "Ge", "Ge", "Ge", "Rh", "Rh", "Ge", "Ge", "Rh", "Rh", "Ge", "Ge", "Rh", "Rh", "Rh", "Rh", "Ge", "Ge", "Ge", "Ge"], "cartesian_positions_angstrom": [[-4.011, 6.306, -14.171], [-7.693, 5.855, -14.074], [-2.68, 3.224, -14.07], [1.113, 6.088, -14.028], [-1.597, 7.008, -14.048], [0.793, 3.534, -13.988], [-6.503, 9.473, -13.921], [-3.762, 8.728, -13.957], [-5.746, 5.715, -12.591], [-0.62, 5.428, -12.52], [-3.044, 4.952, -12.431], [-0.167, 0.814, -12.356], [-0.953, 3.077, -12.293], [-4.988, 3.45, -12.287], [-5.365, 8.03, -12.196], [-7.88, 7.4, -12.182], [-7.977, 5.423, -10.424], [-4.898, 8.596, -10.431], [-4.945, 3.128, -10.406], [-4.802, 5.338, -10.309], [1.645, 3.29, -10.23], [1.663, 5.22, -10.172], [-1.667, 5.097, -10.138], [-1.623, 3.149, -10.138], [-3.314, 7.85, -9.389], [-3.296, 2.555, -9.387], [-0.01, 5.809, -9.341], [0.084, 0.602, -9.306], [-6.412, 5.88, -9.291], [-6.477, 7.87, -9.318], [0.052, 2.585, -9.317], [-3.244, 5.875, -9.275], [-3.259, 8.461, -7.537], [-3.279, 3.212, -7.52], [-6.476, 5.218, -7.436], [-6.456, 8.472, -7.466], [-6.448, 10.452, -7.427], [0.004, 5.205, -7.428], [0.01, 3.234, -7.451], [-3.256, 5.186, -7.407], [1.626, 5.857, -6.547], [-1.625, 5.842, -6.539], [-4.86, 5.849, -6.516], [-8.077, 5.864, -6.517], [-1.639, 2.615, -6.558], [-1.649, 7.823, -6.552], [-8.083, 7.843, -6.52], [-4.847, 7.827, -6.526], [-1.618, 5.224, -4.651], [-1.625, 3.243, -4.69], [1.62, 5.238, -4.66], [1.622, 3.258, -4.667], [-4.86, 5.219, -4.642], [-4.862, 3.238, -4.695], [-8.097, 5.227, -4.646], [-4.854, 8.474, -4.678], [-3.239, 2.62, -3.74], [0.0, 5.866, -3.74], [0.0, 2.62, -3.74], [0.0, 0.64, -3.74], [-3.239, 7.846, -3.74], [-3.239, 5.866, -3.74], [-6.478, 7.846, -3.74], [-6.478, 5.866, -3.74], [0.0, 5.233, -1.87], [0.0, 3.253, -1.87], [0.0, 0.008, -1.87], [-6.478, 8.479, -1.87], [-3.239, 5.233, -1.87], [-3.239, 3.253, -1.87], [-6.478, 5.233, -1.87], [-3.239, 8.479, -1.87], [-1.619, 2.62, -0.935], [1.619, 5.866, -0.935], [1.619, 2.62, -0.935], [-8.097, 5.866, -0.935], [-4.858, 2.62, -0.935], [-1.619, 5.866, -0.935], [-4.858, 7.846, -0.935], [-4.858, 5.866, -0.935], [1.619, 5.233, 0.935], [1.619, 3.253, 0.935], [-8.097, 5.233, 0.935], [-4.858, 8.479, 0.935], [-1.619, 5.233, 0.935], [-1.619, 3.253, 0.935], [-4.858, 5.233, 0.935], [-4.858, 3.253, 0.935], [0.0, 2.62, 1.87], [0.0, 0.64, 1.87], [-6.478, 7.846, 1.87], [-6.478, 5.866, 1.87], [-3.239, 2.62, 1.87], [0.0, 5.866, 1.87], [-3.239, 7.846, 1.87], [-3.239, 5.866, 1.87], [0.0, 0.008, 3.74], [-6.478, 8.479, 3.74], [-6.478, 5.233, 3.74], [-3.239, 8.479, 3.74], [0.0, 5.233, 3.74], [0.0, 3.253, 3.74], [-3.239, 5.233, 3.74], [-3.239, 3.253, 3.74], [1.621, 2.612, 4.652], [-8.102, 5.857, 4.689], [-4.857, 7.852, 4.662], [-4.856, 5.872, 4.666], [-1.621, 2.608, 4.643], [1.615, 5.853, 4.694], [-4.858, 2.616, 4.647], [-1.616, 5.862, 4.677], [-1.608, 5.217, 6.526], [-4.842, 5.234, 6.519], [1.589, 5.215, 6.551], [-8.115, 5.231, 6.558], [-1.619, 3.24, 6.516], [-4.835, 3.255, 6.517], [1.617, 3.234, 6.538], [-4.848, 8.474, 6.548], [-0.013, 2.578, 7.406], [-6.466, 5.852, 7.449], [-6.471, 7.824, 7.43], [-3.206, 7.845, 7.428], [-3.234, 2.61, 7.438], [-3.217, 5.864, 7.466], [-0.04, 0.604, 7.518], [-0.02, 5.853, 7.536], [-0.002, 3.268, 9.272], [-6.422, 5.206, 9.315], [-3.169, 3.271, 9.292], [-3.233, 5.261, 9.318], [-3.15, 8.448, 9.307], [-6.483, 8.43, 9.342], [3.184, 5.176, 9.384], [-0.074, 5.244, 9.389], [-8.098, 5.773, 10.131], [-8.14, 7.723, 10.14], [-4.808, 7.839, 10.168], [-4.828, 5.91, 10.228], [-1.557, 2.724, 10.302], [1.537, 5.742, 10.405], [-4.734, 2.82, 10.426], [-1.658, 5.991, 10.43], [-4.642, 4.799, 12.184], [-2.125, 5.428, 12.194], [1.493, 6.07, 12.286], [-7.429, 5.697, 12.284], [-3.401, 8.663, 12.361], [0.197, 2.349, 12.432], [-7.1, 8.045, 12.523], [-2.508, 3.109, 12.582], [-0.521, 6.122, 13.954], [-3.264, 6.866, 13.92], [-5.69, 6.154, 13.989], [1.643, 4.405, 14.047], [-5.362, 8.708, 14.022], [-9.15, 5.844, 14.069], [-4.45, 3.249, 14.073], [-0.776, 3.702, 14.168], [-4.605, 4.875, 15.884], [0.29, 2.26, 15.876], [-2.484, 3.102, 15.864], [-7.318, 5.663, 15.841], [-3.477, 8.533, 15.812], [1.382, 6.018, 15.878], [-2.164, 5.585, 15.816], [-6.989, 8.137, 15.848], [-5.364, 8.717, 17.641], [-0.517, 6.117, 17.62], [-5.707, 6.261, 17.657], [-0.826, 3.664, 17.642], [-3.252, 6.935, 17.65], [1.62, 4.327, 17.628], [-4.378, 3.211, 17.658], [-9.205, 5.816, 17.656], [-4.59, 4.873, 19.443], [0.267, 2.26, 19.433], [-2.472, 3.073, 19.415], [-7.33, 5.686, 19.457], [-3.475, 8.586, 19.45], [1.382, 5.973, 19.426], [-2.144, 5.541, 19.441], [-7.002, 8.153, 19.436], [-5.374, 8.729, 21.252], [-0.505, 6.103, 21.231], [-5.685, 6.275, 21.233], [-0.852, 3.646, 21.221], [-3.237, 6.939, 21.247], [1.606, 4.32, 21.224], [-4.343, 3.201, 21.222], [-9.234, 5.822, 21.218], [-4.564, 4.871, 22.995], [0.257, 2.26, 22.989], [-2.456, 3.047, 23.045], [-7.34, 5.712, 23.014], [-3.474, 8.629, 22.998], [1.383, 5.917, 23.063], [-2.128, 5.523, 23.029], [-7.02, 8.196, 23.061]]}, "structure_relaxed_in_r2scan": {"lattice_angstrom": [[3.239, 5.226, 0.0], [-9.716, 5.226, 0.0], [-1.604, 0.02, 38.783]], "species": ["Ge", "Ge", "Ge", "Rh", "Rh", "Ge", "Rh", "Rh", "Rh", "Ge", "Rh", "Ge", "Rh", "Ge", "Ge", "Rh", "Zn", "O", "O", "Zn", "O", "Zn", "Zn", "O", "Zn", "Zn", "O", "O", "O", "Zn", "Zn", "O", "O", "O", "Zn", "O", "Zn", "Zn", "O", "Zn", "O", "O", "O", "O", "Zn", "Zn", "Zn", "Zn", "Zn", "O", "Zn", "O", "Zn", "O", "Zn", "O", "Zn", "O", "Zn", "O", "Zn", "O", "Zn", "O", "Zn", "O", "Zn", "O", "Zn", "O", "Zn", "O", "Zn", "O", "Zn", "O", "Zn", "O", "Zn", "O", "Zn", "O", "Zn", "O", "Zn", "O", "Zn", "O", "Zn", "O", "Zn", "O", "Zn", "O", "Zn", "O", "Zn", "O", "Zn", "O", "Zn", "O", "Zn", "O", "Zn", "O", "Zn", "O", "Zn", "O", "Zn", "O", "Zn", "Zn", "Zn", "Zn", "O", "O", "O", "O", "Zn", "O", "Zn", "Zn", "Zn", "O", "O", "O", "O", "Zn", "O", "Zn", "O", "O", "Zn", "Zn", "O", "Zn", "Zn", "O", "Zn", "O", "Zn", "O", "Rh", "Ge", "Ge", "Rh", "Ge", "Rh", "Ge", "Rh", "Rh", "Rh", "Ge", "Rh", "Rh", "Ge", "Ge", "Ge", "Rh", "Rh", "Rh", "Rh", "Ge", "Ge", "Ge", "Ge", "Rh", "Rh", "Ge", "Ge", "Rh", "Rh", "Ge", "Ge", "Rh", "Rh", "Rh", "Rh", "Ge", "Ge", "Ge", "Ge", "Rh", "Rh", "Ge", "Ge", "Rh", "Rh", "Ge", "Ge", "Rh", "Rh", "Rh", "Rh", "Ge", "Ge", "Ge", "Ge"], "cartesian_positions_angstrom": [[-4.028, 6.307, -14.17], [-7.733, 5.822, -14.073], [-2.722, 3.194, -14.079], [1.13, 6.057, -14.07], [-1.573, 6.973, -14.056], [0.778, 3.535, -14.01], [-6.489, 9.433, -13.941], [-3.726, 8.703, -13.942], [-5.777, 5.734, -12.576], [-0.576, 5.425, -12.504], [-3.044, 4.985, -12.432], [-0.194, 0.766, -12.318], [-0.999, 3.052, -12.332], [-5.001, 3.468, -12.314], [-5.362, 8.058, -12.192], [-7.91, 7.405, -12.211], [-7.982, 5.469, -10.414], [-4.906, 8.631, -10.434], [-4.935, 3.156, -10.431], [-4.785, 5.368, -10.324], [1.642, 3.307, -10.24], [1.673, 5.252, -10.218], [-1.65, 5.166, -10.165], [-1.614, 3.2, -10.169], [-3.309, 7.883, -9.414], [-3.282, 2.582, -9.416], [0.007, 5.838, -9.327], [0.083, 0.634, -9.28], [-6.402, 5.903, -9.291], [-6.478, 7.897, -9.324], [0.047, 2.615, -9.321], [-3.235, 5.91, -9.268], [-3.259, 8.476, -7.542], [-3.278, 3.228, -7.529], [-6.475, 5.234, -7.451], [-6.457, 8.48, -7.456], [-6.451, 10.462, -7.43], [0.009, 5.221, -7.439], [0.007, 3.251, -7.441], [-3.252, 5.202, -7.424], [1.626, 5.869, -6.533], [-1.624, 5.854, -6.534], [-4.857, 5.857, -6.513], [-8.075, 5.87, -6.509], [-1.643, 2.623, -6.565], [-1.647, 7.832, -6.566], [-8.086, 7.847, -6.525], [-4.843, 7.832, -6.534], [-1.618, 5.226, -4.661], [-1.626, 3.246, -4.685], [1.62, 5.237, -4.664], [1.622, 3.258, -4.662], [-4.859, 5.22, -4.651], [-4.863, 3.239, -4.695], [-8.096, 5.227, -4.652], [-4.854, 8.474, -4.675], [-3.239, 2.62, -3.74], [0.0, 5.866, -3.74], [0.0, 2.62, -3.74], [0.0, 0.64, -3.74], [-3.239, 7.846, -3.74], [-3.239, 5.866, -3.74], [-6.478, 7.846, -3.74], [-6.478, 5.866, -3.74], [0.0, 5.233, -1.87], [0.0, 3.253, -1.87], [0.0, 0.008, -1.87], [-6.478, 8.479, -1.87], [-3.239, 5.233, -1.87], [-3.239, 3.253, -1.87], [-6.478, 5.233, -1.87], [-3.239, 8.479, -1.87], [-1.619, 2.62, -0.935], [1.619, 5.866, -0.935], [1.619, 2.62, -0.935], [-8.097, 5.866, -0.935], [-4.858, 2.62, -0.935], [-1.619, 5.866, -0.935], [-4.858, 7.846, -0.935], [-4.858, 5.866, -0.935], [1.619, 5.233, 0.935], [1.619, 3.253, 0.935], [-8.097, 5.233, 0.935], [-4.858, 8.479, 0.935], [-1.619, 5.233, 0.935], [-1.619, 3.253, 0.935], [-4.858, 5.233, 0.935], [-4.858, 3.253, 0.935], [0.0, 2.62, 1.87], [0.0, 0.64, 1.87], [-6.478, 7.846, 1.87], [-6.478, 5.866, 1.87], [-3.239, 2.62, 1.87], [0.0, 5.866, 1.87], [-3.239, 7.846, 1.87], [-3.239, 5.866, 1.87], [0.0, 0.008, 3.74], [-6.478, 8.479, 3.74], [-6.478, 5.233, 3.74], [-3.239, 8.479, 3.74], [0.0, 5.233, 3.74], [0.0, 3.253, 3.74], [-3.239, 5.233, 3.74], [-3.239, 3.253, 3.74], [1.621, 2.615, 4.663], [-8.103, 5.86, 4.687], [-4.858, 7.851, 4.667], [-4.855, 5.872, 4.663], [-1.62, 2.609, 4.654], [1.615, 5.853, 4.696], [-4.857, 2.615, 4.655], [-1.615, 5.862, 4.677], [-1.6, 5.223, 6.538], [-4.844, 5.238, 6.528], [1.596, 5.223, 6.57], [-8.116, 5.24, 6.568], [-1.614, 3.247, 6.516], [-4.832, 3.26, 6.512], [1.618, 3.244, 6.537], [-4.848, 8.484, 6.536], [-0.009, 2.594, 7.432], [-6.466, 5.867, 7.445], [-6.465, 7.839, 7.444], [-3.208, 7.854, 7.435], [-3.232, 2.626, 7.458], [-3.214, 5.871, 7.461], [-0.035, 0.619, 7.534], [-0.016, 5.868, 7.548], [0.012, 3.303, 9.276], [-6.424, 5.234, 9.326], [-3.156, 3.296, 9.298], [-3.231, 5.291, 9.331], [-3.148, 8.479, 9.286], [-6.464, 8.456, 9.333], [3.202, 5.201, 9.422], [-0.061, 5.277, 9.423], [-8.084, 5.818, 10.177], [-8.119, 7.784, 10.176], [-4.795, 7.87, 10.226], [-4.828, 5.925, 10.247], [-1.538, 2.764, 10.334], [1.551, 5.778, 10.441], [-4.736, 2.866, 10.422], [-1.659, 6.027, 10.444], [-4.663, 4.802, 12.224], [-2.114, 5.459, 12.205], [1.489, 6.092, 12.325], [-7.464, 5.68, 12.342], [-3.424, 8.616, 12.33], [0.206, 2.385, 12.446], [-7.042, 8.052, 12.521], [-2.525, 3.133, 12.59], [-0.476, 6.104, 13.956], [-3.239, 6.835, 13.957], [-5.689, 6.159, 14.026], [1.679, 4.377, 14.072], [-5.336, 8.685, 14.089], [-9.182, 5.824, 14.096], [-4.481, 3.224, 14.09], [-0.776, 3.707, 14.187], [-4.599, 4.883, 15.892], [0.29, 2.271, 15.863], [-2.504, 3.086, 15.827], [-7.333, 5.645, 15.827], [-3.448, 8.526, 15.842], [1.418, 6.026, 15.896], [-2.142, 5.559, 15.845], [-6.979, 8.11, 15.874], [-5.349, 8.72, 17.628], [-0.498, 6.131, 17.619], [-5.714, 6.258, 17.652], [-0.831, 3.678, 17.614], [-3.252, 6.911, 17.658], [1.613, 4.307, 17.609], [-4.409, 3.2, 17.653], [-9.23, 5.796, 17.634], [-4.597, 4.88, 19.426], [0.261, 2.267, 19.381], [-2.488, 3.066, 19.356], [-7.346, 5.68, 19.45], [-3.448, 8.596, 19.423], [1.41, 5.983, 19.381], [-2.138, 5.517, 19.419], [-6.997, 8.13, 19.388], [-5.354, 8.746, 21.186], [-0.49, 6.109, 21.177], [-5.687, 6.294, 21.19], [-0.857, 3.647, 21.154], [-3.243, 6.922, 21.196], [1.607, 4.3, 21.148], [-4.369, 3.184, 21.174], [-9.267, 5.814, 21.154], [-4.566, 4.889, 22.941], [0.262, 2.275, 22.912], [-2.474, 3.034, 22.982], [-7.36, 5.702, 22.976], [-3.437, 8.643, 22.906], [1.413, 5.918, 22.961], [-2.119, 5.499, 22.931], [-6.998, 8.173, 22.958]]}}], "notes_on_the_results": {"notes": ["at electron barriers under 0.37 eV the Fermi level is inside r²SCAN's own conduction band, whose electrons may hold the barrier up", "the search could add or remove atoms at the chemical potentials given, as if from a reservoir, and the interface energy includes what that gained; had the two crystals been their only source, with pure elements left over, the same cells would give 1.71 J/m², or less if those elements reacted in turn", "the learned potential has this contact's own cell up to 4% from r²SCAN's, so its choice of cells, and the strain energy that the interface energy rests on, are less sure"]}, "run_times": ["structure search with the learned potential PET-MAD, 2 runs (192 to 200 atoms): 788 to 1,020 s each on 16 vCPUs (AMD EPYC).", "r²SCAN relaxation in our DFT code, 2 runs (192 to 200 atoms): 245 to 253 s each on 16 vCPUs (AMD EPYC).", "r²SCAN single point in our DFT code (192 atoms): 1,016 s on 60 vCPUs (Intel Xeon).", "r²SCAN single point in our DFT code (200 atoms): 357 s on 16 vCPUs (Intel Xeon)."]}